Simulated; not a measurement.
{"formula": "NaCa2IO6", "space_group": "P2_1/c", "property": "point defect", "of": {"defect": "Li on Ca's site"}, "method": {"name": "r²SCAN supercell at one k-point, searched from several starting structures in PBEsol, corrected for its size, and set against HSE06's band edges", "program": "VASP 6.6.1, with our DFT code for the band edges and the permittivity, and pydefect 0.10.1 for the correction", "known_error": "Twenty-four acceptors' levels were 0.26 eV from measured ones on average, and mostly too deep, and localised holes were up to 0.8 eV too deep; formation energies were 0.5 eV off for Schottky and Frenkel pairs, nearly all in halides, and a like calculation of neutral oxygen vacancies was 0.8 eV off."}, "notes": ["Charges from +1 to −1 were calculated, in a supercell of 80 atoms whose images lie 11.0 Å apart. There, at one mean-value k-point, away from Γ, VASP relaxed ten defect structures with PBEsol, and then, with r²SCAN, the best at each charge that the defect held. A relaxation stops, often at its first step in the second functional, once it is predicted to gain under 4 meV more in the first or 8 meV in the second, and that gain is counted. One that runs out of steps may have up to 50 meV left. The size correction (after Kumagai and Oba) uses a static permittivity of 8.8 to 12.4 by axis.", "The remaining notes are on the crystal's structure and ground state.", "The gap in r²SCAN is typically 20 to 30% too narrow, by our tests."], "caution": "Some of these results are doubtful; see the notes after them.", "values": {"host_band_gap_eV": 4.89, "stable_charges": [0, -1], "further_charges_may_be_stable": true, "transition_levels": [{"charges": "0/-1", "above_valence_band_eV": 1.6, "below_conduction_band_eV": 3.28, "kind": "hole localised at the defect"}], "formation_energy_with_fermi_level_at_valence_band_top_eV": {"+1": 2.79, "0": 1.97, "-1": 3.58}, "formation_energy_with_fermi_level_in_mid_gap_eV": 1.13, "growth_for_these_energies": {"chemical_potentials_from_elements_at_0_K_eV": {"Li": -2.72, "Ca": -5.51}, "in_equilibrium_with": ["I₂ gas at 1000 K and 1 bar", "solid Na₅IO₆ from the Materials Project", "solid CaO from the Materials Project", "solid Li₅IO₆ from the Materials Project"]}, "unpaired_electrons": {"0": 1, "-1": 0}, "capture_of_a_carrier": {"charge_before": 0, "captures": "electron", "zero_phonon_line_eV": 3.29, "relaxation_energy_eV": 1.38, "mean_phonon_energy_meV": 56, "huang_rhys_factor": 24.8, "classical_barrier_to_nonradiative_capture_eV": 0.66, "emission_peak_if_radiative_eV": 1.9, "emission_width_at_300_K_eV": 0.73}}, "structure": {"cell": {"a": 5.517, "b": 5.797, "c": 9.566, "beta": 124.07}, "sites": [["Na", "2a", 0, 0, 0], ["Ca", "4e", 0.2246, 0.0593, 0.7436], ["I", "2d", 0.5, 0, 0.5], ["O", "4e", 0.1769, 0.1749, 0.4543], ["O", "4e", 0.2636, 0.7333, 0.4276], ["O", "4e", 0.3933, 0.0565, 0.2789]], "relaxed_in": "r²SCAN", "starting_structure": "a calculated one from the Materials Project"}, "ground_state": {"method": "r²SCAN", "program": "our DFT code", "energy_above_hull_meV_per_atom": 0, "magnetic_order": "none"}, "notes_on_the_results": {"notes": ["Aligned by the mean electrostatic potential, HSE06's valence-band top lies 0.84 eV below r²SCAN's, and its conduction-band bottom 0.38 eV above r²SCAN's, whose gap is 3.66 eV with the supercell's settings. These values leave out spin–orbit coupling, which hardly changes the ground state's gap. Unless it is said below, a deep level stays put while those edges move, so its depth changes by that edge's shift.", "At the level (0/−1) the hole is localised on a pair of O that were 2.69 Å apart. Its energy is taken from the orbital that it empties, in the distorted cell with that orbital filled, since r²SCAN would spread it out, and moves with the valence-band top from r²SCAN to HSE06. It isn't known whether the defect can turn positive, since no starting structure put a second hole into the first one's distortion.", "At a charge of −1, it has 3 O at 1.99 to 2.09 Å, where Ca had 7 O at 2.33 to 2.71 Å (of which 4 O are now 2.70 to 3.24 Å away), and lies 0.5 Å off the site. At a charge of 0 the defect has the localised hole. It is shared by two O, which close from 2.69 to 2.38 Å and hold 59% and 32% of its orbital.", "By these energies the crystal can't form from I₂ and O₂ at 1000 K and 1 bar (−1.06 eV for I and −1.10 eV for O), so the growth that needs the least of those gases is taken, whether or not it is the best.", "At a charge of 0 the defect can capture an electron from the conduction-band bottom, which frees 3.29 eV. The atoms then move, by 2.9 amu^½ Å in mass-weighted distance, and give 1.38 eV to phonons, so the emission peaks at 1.90 eV. Of that relaxation, 0.39 eV is the correction for the cell's size, mostly for the ions' polarisation beyond it. The motion and its forces are only those within the cell. By the forces that set off that motion, the phonons' mean energy is 56 meV, and so the Huang–Rhys factor is 25. That makes the band 0.65 eV wide at half its height in the cold, and 0.73 eV at 300 K. The two states' parabolas cross 0.66 eV up, which is the classical barrier to capture without light. Any error in HSE06's gap passes into these energies. Stiff modes rule the phonons' mean energy, so the Huang–Rhys factor is a lower bound. The electron is taken from its band's edge, though by this method it first traps itself in this crystal, by 0.91 eV, which would lower the zero-phonon line by as much. In our tests in GaN, this method's emission peaks were 0.15 to 0.9 eV too low.", "By this method a hole also traps itself in the perfect crystal, by 0.91 eV, so no more than the rest of its depth binds it to the defect.", "With the Fermi level less than 1.31 eV below the conduction-band bottom its energy is below zero, so it would form until it had pushed the Fermi level back.", "Only the nearest neighbours are listed, so longer bonds may be left out. HSE06 often makes so wide a gap too narrow, by a few tenths of an eV or, in the widest, by over 2 eV, so levels may lie further from one edge or both than is given, and one just inside the true gap may be missed. The edges' error also passes into the formation energies of charged states, and of those with a shallow or localised carrier."]}, "run_times": {"this_property": ["Our DFT code, r²SCAN single point (20 atoms, 36 k-points): 14 s on 4 vCPUs (Intel Xeon).", "Our DFT code, HSE06 single point with band energies (20 atoms, 24 k-points, bands at 3 k-points): 67 s on 16 vCPUs (Intel Xeon).", "Our DFT code, r²SCAN single point with band energies (20 atoms, 72 k-points, bands at 4 k-points): 19 s on 4 vCPUs (Intel Xeon).", "Our DFT code, r²SCAN DFPT Γ-point phonons, permittivity and Born charges with their ground state (20 atoms, 36 k-points, further k-points of its own for the field's response): 41 s on 16 vCPUs (AMD EPYC).", "pydefect, finite-size charge corrections, 20 runs: 2 to 4 s each on 4 vCPUs (AMD EPYC), summing to 53 s.", "Its runs, timed or not, include those on the perfect crystal, and any on an element, but not those behind its hull of competing phases."]}}